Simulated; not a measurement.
{"material": "amorphous SiO₂/largely crystalline HfO₂ with an oxide layer of 75% Zr and 25% Ce", "family": "dipole layers between amorphous silica and largely crystalline hafnia", "design": {"dopant": "Ce", "codopant": "Zr", "share": 75}, "added_cations_1e14_per_cm2": {"Ce": 1.81, "Zr": 5.44}, "method": "Learned potentials made this structure. NEP89 quenched the two films, and PET-MAD relaxed them, and then, with every mass set to 25 u, melted the middle of the stack at 5000 K, held it at 3200 K for 4.5 ps, cooled it to 1400 K in 9 ps and then to 100 K, and relaxed it. r²SCAN at 500 eV (PAW, Γ point, dipole correction) then relaxed it for up to 12 steps, towards 0.12 eV/Å. Atoms tagged 0 stayed where the potentials put them, and those tagged 2 moved as one body. The undoped stacks' and crystalline oxides' values were calculated beforehand in the DFT code, with the same PAW files. A threshold shift is the vacuum step of a blank, which is the same stack with a layer of HfO₂, less this stack's.", "check_against_measurements": "This method missed its check: for six elements, differences between mean shifts were 0.32 V off, where 0.25 was allowed and predicting no change gives 0.44. That supports a large change's direction, and not its size. The other quantities are unchecked. No measured shift was compared for Ce. No measured shift was compared for Zr.", "limits": "There is no silicon channel, gate metal or fixed charge, and the layer was put at the interface by hand. The potentials have no explicit long-range electrostatics. PET-MAD's energies favour large dipoles more than r²SCAN's do, so it probably exaggerates differences between layers. The slab's free faces can set its gap. The melt's height is fixed by an assumed volume for each oxide, which the added thickness mostly repeats.", "note": "This is one small glass. Its step scatters from glass to glass by 0.6 to 1.2 V, depending on the layer, so only the mean of many is a prediction. A state's shares are as the DFT code divides it among the atoms, and another division would give other shares.", "zero_of_the_shifts": "The blank only adds HfO₂ to HfO₂, which should shift nothing, yet its vacuum step lies 0.26 ± 0.05 V from that of the stack with no layer, for an unknown cause. So the zero of these shifts is unsure by about that much, and those from the blank were mostly more negative than the measured ones.", "threshold_shift_of_all_cells_V": {"mean": -0.289, "standard_error": 0.06, "cells": 124, "mean_from_the_stack_with_no_layer": -0.02}, "r2SCAN": {"vacuum_step_hafnia_less_silica_eV": -1.216, "slab_gap_eV": 1.706, "highest_filled_state_shares": {"O": 0.95, "Si": 0.0, "Hf": 0.04, "Zr": 0.0, "Ce": 0.01}, "lowest_empty_state_shares": {"O": 0.04, "Si": 0.0, "Hf": 0.0, "Zr": 0.0, "Ce": 0.95}, "threshold_shift_V": -0.153, "largest_force_left_eV_per_angstrom": 0.16, "dopants": {"Ce": {"effective_coordination_number": 4.66, "oxygen_bond_angstrom": 2.227, "share_of_its_oxygens_on_Si": 0.17, "share_of_its_oxygens_on_Hf": 0.67}, "Zr": {"effective_coordination_number": 4.66, "oxygen_bond_angstrom": 2.04, "share_of_its_oxygens_on_Si": 0.36, "share_of_its_oxygens_on_Hf": 0.52}}, "Si_O_Si_bridges": 43, "oxygens_on_one_Si": 10, "O_O_bonds": 0}, "structure_from_the_learned_potentials": {"cell_angstrom": [10.5, 10.5, 29.0], "elements": "O O Si O O O O Si Si O O Si O O O Si O O Si Si Si O O Si O O O Si O O Si Si O O O O O Si Si O O O Si Si O O Si O O Si O O O O O O O O O Si O Si Si O O O O Si Si O O Si Hf O O O Hf Hf O O O Hf O Hf O Hf Hf O O Hf Hf O O O O Hf O O O O Hf Hf O Hf Hf O O O O O O O O O Hf Hf Hf Hf O O O O O Hf O O Hf O O O O Hf O O O Hf Hf O O O Hf O O O O Zr Ce Zr O O Zr O O O O Ce O Zr O O Zr O O O O O O Zr", "tags": "100010111010110001101101111100110011101101010001000101011110010100001000112212121111212222222122211212122112112211121222122111111112122211221221111111111111111111111111", "positions_angstrom": [[9.699, 2.607, 10.56], [0.514, 7.755, 7.901], [7.578, 5.099, 5.939], [5.448, 2.96, 7.294], [0.585, 7.195, 14.896], [6.96, 9.418, 5.722], [9.312, 7.948, 11.625], [8.702, 3.615, 11.419], [2.651, 0.487, 9.427], [1.35, 4.02, 5.355], [4.161, 9.09, 13.0], [0.034, 3.964, 6.339], [1.334, 1.443, 9.531], [2.914, 10.318, 10.916], [3.249, 5.728, 5.585], [6.077, 6.374, 8.193], [7.47, 6.648, 5.366], [9.841, 6.299, 9.594], [10.272, 1.221, 9.904], [3.808, 7.034, 6.349], [5.888, 2.882, 10.708], [7.292, 3.701, 10.563], [5.039, 7.69, 5.521], [8.952, 9.533, 11.35], [2.894, 6.078, 14.044], [7.848, 9.64, 10.15], [6.256, 1.236, 10.547], [5.269, 7.771, 10.639], [6.71, 7.757, 7.626], [0.316, 5.029, 7.531], [6.509, 10.357, 9.608], [2.811, 9.823, 12.504], [4.504, 6.445, 7.723], [2.979, 3.756, 7.426], [5.356, 2.887, 12.268], [10.251, 10.379, 10.829], [9.297, 5.115, 11.756], [4.164, 3.02, 8.25], [9.976, 6.506, 11.198], [8.409, 10.433, 12.576], [4.05, 3.232, 5.102], [1.999, 6.011, 9.259], [5.555, 2.891, 5.687], [2.086, 7.513, 14.246], [9.461, 0.794, 8.533], [3.743, 1.508, 8.659], [9.966, 0.881, 7.004], [5.347, 9.226, 9.851], [0.534, 10.145, 6.691], [2.902, 4.169, 5.835], [2.411, 9.718, 8.431], [6.026, 6.565, 9.802], [6.595, 4.036, 5.175], [6.103, 7.914, 12.04], [0.008, 2.388, 6.727], [3.999, 7.444, 18.246], [3.688, 7.347, 10.815], [3.1, 4.89, 11.499], [1.073, 6.554, 11.568], [0.559, 6.25, 8.542], [9.084, 4.483, 5.774], [5.669, 8.689, 13.44], [1.488, 8.949, 7.345], [4.819, 3.541, 9.668], [8.576, 0.774, 6.194], [6.12, 1.372, 5.512], [6.996, 5.216, 7.475], [7.029, 0.372, 6.448], [2.498, 6.206, 10.802], [2.605, 8.134, 6.459], [6.599, 0.377, 8.073], [6.583, 7.89, 6.002], [5.237, 7.201, 19.819], [9.957, 9.17, 18.728], [6.525, 5.626, 23.889], [1.606, 0.378, 22.083], [3.743, 3.86, 19.623], [2.717, 9.125, 22.365], [0.193, 6.502, 19.639], [9.383, 3.876, 21.885], [0.58, 0.206, 15.269], [7.305, 0.505, 16.685], [8.157, 9.15, 20.354], [10.319, 4.589, 20.094], [4.083, 2.128, 23.854], [8.839, 7.503, 19.406], [0.13, 0.375, 23.471], [4.136, 0.379, 21.889], [9.331, 2.128, 23.845], [2.72, 2.128, 22.374], [7.967, 5.625, 22.362], [9.33, 5.631, 23.841], [6.526, 9.121, 23.89], [5.455, 9.067, 20.338], [1.274, 2.126, 23.898], [5.382, 0.372, 23.474], [4.133, 3.875, 21.89], [6.905, 3.274, 17.492], [9.166, 1.03, 17.464], [6.852, 3.873, 22.083], [5.364, 0.482, 19.964], [5.38, 7.373, 23.468], [8.458, 5.32, 15.419], [5.381, 3.874, 23.475], [7.969, 2.125, 22.367], [6.928, 7.444, 18.633], [8.25, 5.547, 20.24], [1.603, 3.876, 22.084], [1.95, 9.193, 17.784], [4.03, 0.19, 18.561], [9.38, 7.375, 21.878], [6.853, 0.374, 22.08], [2.907, 2.008, 20.25], [9.124, 7.115, 17.264], [7.084, 3.769, 19.396], [0.128, 3.876, 23.473], [7.066, 7.635, 16.491], [2.717, 5.628, 22.368], [1.273, 5.628, 23.892], [9.385, 0.38, 21.883], [1.761, 1.392, 17.376], [4.131, 7.373, 21.884], [6.526, 2.122, 23.894], [2.053, 0.376, 19.248], [5.538, 5.138, 19.751], [3.762, 4.2, 17.655], [8.935, 0.384, 19.587], [8.036, 2.146, 20.317], [6.051, 5.862, 16.673], [7.13, 1.913, 15.164], [1.302, 3.776, 19.096], [0.128, 7.375, 23.465], [0.251, 1.266, 19.554], [1.6, 7.376, 22.073], [4.083, 9.124, 23.84], [7.967, 9.124, 22.36], [0.207, 2.596, 17.775], [6.193, 10.171, 13.826], [6.851, 7.375, 22.072], [1.275, 9.122, 23.89], [1.994, 7.35, 19.031], [9.332, 9.126, 23.835], [4.081, 5.628, 23.845], [3.849, 0.508, 15.743], [5.171, 4.46, 14.708], [2.232, 1.413, 15.13], [3.816, 5.754, 16.349], [3.882, 9.423, 16.851], [6.977, 0.426, 18.685], [3.015, 8.114, 15.489], [6.904, 4.159, 15.732], [2.346, 9.074, 20.247], [6.04, 7.709, 14.68], [2.627, 3.224, 14.352], [8.279, 9.388, 16.015], [10.46, 9.318, 16.545], [8.319, 2.884, 12.798], [10.333, 5.76, 16.148], [0.333, 3.829, 16.224], [1.801, 8.615, 13.058], [3.814, 4.214, 13.23], [5.918, 9.323, 16.848], [5.424, 2.584, 19.762], [2.915, 5.786, 20.178], [9.23, 3.833, 18.669], [2.463, 0.658, 13.311], [1.59, 6.342, 17.309], [7.098, 1.303, 13.187]]}, "structure_after_r2SCAN": {"cell_angstrom": [10.5, 10.5, 29.0], "elements": "O O Si O O O O Si Si O O Si O O O Si O O Si Si Si O O Si O O O Si O O Si Si O O O O O Si Si O O O Si Si O O Si O O Si O O O O O O O O O Si O Si Si O O O O Si Si O O Si Hf O O O Hf Hf O O O Hf O Hf O Hf Hf O O Hf Hf O O O O Hf O O O O Hf Hf O Hf Hf O O O O O O O O O Hf Hf Hf Hf O O O O O Hf O O Hf O O O O Hf O O O Hf Hf O O O Hf O O O O Zr Ce Zr O O Zr O O O O Ce O Zr O O Zr O O O O O O Zr", "tags": "100010111010110001101101111100110011101101010001000101011110010100001000112212121111212222222122211212122112112211121222122111111112122211221221111111111111111111111111", "positions_angstrom": [[9.698, 2.594, 10.562], [0.514, 7.755, 7.901], [7.578, 5.099, 5.939], [5.448, 2.96, 7.294], [0.4, 7.15, 14.52], [6.96, 9.418, 5.722], [9.282, 7.927, 11.602], [8.694, 3.59, 11.406], [2.648, 0.503, 9.387], [1.35, 4.02, 5.355], [4.188, 9.412, 12.987], [0.034, 3.964, 6.339], [1.321, 1.436, 9.532], [2.986, 10.336, 10.825], [3.249, 5.728, 5.585], [6.077, 6.374, 8.193], [7.47, 6.648, 5.366], [9.837, 6.268, 9.586], [10.263, 1.205, 9.909], [3.808, 7.034, 6.349], [5.89, 2.846, 10.655], [7.289, 3.667, 10.542], [5.039, 7.69, 5.521], [8.885, 9.5, 11.294], [2.756, 6.062, 13.778], [7.844, 9.553, 10.038], [6.268, 1.193, 10.531], [5.249, 7.812, 10.605], [6.71, 7.757, 7.626], [0.316, 5.029, 7.531], [6.504, 10.312, 9.571], [2.779, 9.923, 12.397], [4.504, 6.445, 7.723], [2.979, 3.756, 7.426], [5.329, 2.807, 12.203], [10.197, 10.374, 10.844], [9.275, 5.093, 11.746], [4.164, 3.02, 8.25], [9.955, 6.488, 11.185], [8.191, 10.389, 12.448], [4.05, 3.232, 5.102], [2.02, 6.073, 9.207], [5.555, 2.891, 5.687], [1.926, 7.485, 13.983], [9.461, 0.794, 8.533], [3.743, 1.508, 8.659], [9.966, 0.881, 7.004], [5.302, 9.222, 9.75], [0.534, 10.145, 6.691], [2.902, 4.169, 5.835], [2.411, 9.718, 8.431], [6.016, 6.582, 9.808], [6.595, 4.036, 5.175], [6.073, 8.136, 11.977], [0.008, 2.388, 6.727], [3.647, 7.494, 18.02], [3.69, 7.343, 10.853], [3.052, 4.821, 11.308], [1.06, 6.529, 11.53], [0.559, 6.25, 8.542], [9.084, 4.483, 5.774], [5.628, 8.824, 13.421], [1.488, 8.949, 7.345], [4.832, 3.542, 9.649], [8.576, 0.774, 6.194], [6.12, 1.372, 5.512], [6.996, 5.216, 7.475], [7.029, 0.372, 6.448], [2.492, 6.216, 10.752], [2.605, 8.134, 6.459], [6.599, 0.377, 8.073], [6.583, 7.89, 6.002], [4.985, 7.316, 19.508], [9.715, 9.304, 18.542], [6.128, 5.714, 23.556], [1.209, 0.466, 21.75], [3.352, 3.924, 19.325], [2.32, 9.213, 22.032], [-0.129, 6.544, 19.388], [8.986, 3.964, 21.552], [0.256, 0.237, 14.838], [6.85, 0.342, 16.242], [7.762, 9.254, 20.014], [9.992, 4.629, 19.791], [3.686, 2.216, 23.52], [8.576, 7.602, 19.18], [-0.266, 0.462, 23.137], [3.739, 0.466, 21.556], [8.935, 2.215, 23.512], [2.323, 2.215, 22.041], [7.57, 5.713, 22.028], [8.933, 5.718, 23.508], [6.13, 9.209, 23.557], [5.11, 9.176, 20.043], [0.877, 2.214, 23.564], [4.985, 0.46, 23.141], [3.737, 3.963, 21.557], [6.51, 3.474, 17.264], [8.775, 1.025, 17.097], [6.456, 3.961, 21.749], [4.994, 0.583, 19.607], [4.984, 7.46, 23.134], [7.998, 5.713, 15.309], [4.984, 3.962, 23.142], [7.572, 2.212, 22.034], [6.682, 7.461, 18.362], [7.9, 5.635, 19.938], [1.207, 3.964, 21.751], [1.604, 9.197, 17.468], [3.593, 0.265, 18.285], [8.984, 7.462, 21.545], [6.456, 0.462, 21.747], [2.474, 2.088, 19.918], [8.977, 7.2, 17.11], [6.693, 3.89, 19.162], [-0.268, 3.963, 23.14], [6.931, 7.465, 16.248], [2.32, 5.715, 22.034], [0.876, 5.716, 23.558], [8.988, 0.467, 21.549], [1.241, 1.345, 17.037], [3.734, 7.461, 21.55], [6.129, 2.21, 23.56], [1.607, 0.442, 18.967], [5.141, 5.24, 19.492], [3.391, 4.181, 17.358], [8.504, 0.479, 19.224], [7.597, 2.196, 19.991], [5.635, 5.889, 16.496], [6.868, 2.041, 14.965], [0.899, 3.822, 18.697], [-0.269, 7.463, 23.132], [-0.187, 1.4, 19.239], [1.203, 7.464, 21.74], [3.686, 9.211, 23.507], [7.57, 9.212, 22.026], [-0.266, 2.662, 17.449], [6.226, 10.234, 14.082], [6.454, 7.463, 21.739], [0.878, 9.21, 23.557], [1.643, 7.41, 18.767], [8.936, 9.214, 23.502], [3.685, 5.716, 23.512], [3.506, 0.527, 15.527], [4.935, 4.465, 14.504], [1.904, 1.446, 14.901], [3.527, 5.782, 16.109], [3.57, 9.422, 16.633], [6.553, 0.508, 18.27], [2.815, 8.049, 15.26], [6.65, 4.216, 15.505], [1.941, 9.15, 19.934], [5.884, 7.663, 14.49], [2.339, 3.306, 14.25], [8.001, 9.279, 15.836], [10.145, 9.552, 16.333], [8.288, 2.857, 12.785], [10.08, 5.896, 15.901], [-0.212, 3.919, 15.901], [1.83, 8.648, 12.836], [3.605, 4.134, 13.082], [5.557, 9.22, 16.595], [5.028, 2.676, 19.477], [2.468, 5.8, 19.878], [8.837, 3.869, 18.418], [2.276, 0.785, 13.062], [1.269, 6.36, 17.027], [6.947, 1.362, 13.028]]}, "run_times": ["melt and quench of 2 cells with the learned potential PET-MAD, 64 runs (168 atoms): 2,177 to 7,781 s each on 4 vCPUs (AMD EPYC, Intel Xeon).", "r²SCAN relaxation, 128 runs (168 atoms): 385 to 3,536 s each on 16 vCPUs (AMD EPYC, Intel Xeon).", "HSE06 single point, 4 runs (168 atoms): 550 to 2,776 s each on 16 vCPUs (AMD EPYC, Intel Xeon)."]}